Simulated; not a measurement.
{"formula": "Ag2In2GeSe6", "space_group": "Cc", "property": "relaxed structure and ground state", "method": {"name": "PBE0", "program": "dft", "in_general": "The crystal is relaxed with density functional theory in a plane-wave PAW code, using PBE0, a hybrid functional with a quarter of exact exchange, with spin. DFT starts from a learned potential's guess (PET-MAD or PET-OMat) where that lies near the starting structure, and from the starting structure too where the guess goes far. A few collinear magnetic orders are tried wherever a moment survives, and the relaxation keeps the starting symmetry unless such an order lowers it. All this is at 0 K, for perfectly ordered crystals, without zero-point energy, spin–orbit coupling, a Hubbard U or long-range dispersion forces. Here r²SCAN relaxes each crystal first and searches its magnetic orders. PBE0 then relaxes it again on a coarser k-mesh, and its energy is corrected to the usual mesh by the change that r²SCAN shows between the two. In HSE06, where we tested it, that leaves an error of about 2 meV per atom in an insulator, and up to 20 in a metal. Where both functionals give a crystal no moments and a gap of over 0.15 eV, and r²SCAN shows that the coarser mesh displaces its structure, that is corrected in the same way.", "caveats": ["PBE0 is meant for wide gaps. In our tests, those that it put under 5 eV were 0.5 eV too wide on average, though ZnO's and AgCl's were a little too narrow."]}, "structure": {"cell": {"a": 12.92, "b": 7.64, "c": 12.85, "beta": 109.16}, "sites": [["Ag", "4a", 0, 0.0926, 0], ["Ag", "4a", 0.1997, 0.292, 0.6571], ["In", "4a", 0.0153, 0.4086, 0.305], ["In", "4a", 0.3406, 0.0636, 0.0035], ["Ge", "4a", 0.2704, 0.2303, 0.2472], ["Se", "4a", 0.0088, 0.2607, 0.4866], ["Se", "4a", 0.198, 0.0148, 0.8058], ["Se", "4a", 0.1991, 0.2571, 0.0559], ["Se", "4a", 0.2187, 0.481, 0.3243], ["Se", "4a", 0.3916, 0.2258, 0.6179], ["Se", "4a", 0.4613, 0.2424, 0.2982]], "relaxed_in": "PBE0", "starting_structure": "a measured one from the Crystallography Open Database", "before_relaxation": {"space_group": "Cc", "cell": {"a": 12.692, "b": 7.492, "c": 12.644, "beta": 109.5}, "sites": [["Ag", "4a", 0, 0.089, 0], ["Ag", "4a", 0.2027, 0.2947, 0.6597], ["In", "4a", 0.0205, 0.408, 0.3071], ["In", "4a", 0.3399, 0.0632, 0.0055], ["Ge", "4a", 0.2725, 0.2355, 0.2483], ["Se", "4a", 0.0091, 0.2639, 0.4894], ["Se", "4a", 0.1941, 0.0089, 0.8058], ["Se", "4a", 0.1966, 0.2661, 0.0553], ["Se", "4a", 0.2254, 0.4864, 0.3328], ["Se", "4a", 0.3925, 0.23, 0.62], ["Se", "4a", 0.4647, 0.2465, 0.294]]}}, "values": {"volume_Å3_per_atom": 27.23, "density_g_per_cm3": 5.5, "formation_energy_eV_per_atom": -0.493, "band_gap_eV": 2.13, "least_direct_gap_eV": 2.13, "magnetic_order": "none"}, "measured": ["Measured at an unlisted temperature: a = 12.692 Å, b = 7.492 Å, c = 12.644 Å and β = 109.50° (Krykhovets et al., Journal of Alloys and Compounds, 1999; COD 1509808). The relaxed volume is 5.7% larger. In the measured cell, the relaxed fractional coordinates put every atom within 0.11 Å of its measured place."], "notes_on_the_results": {"notes": ["Relaxed Ag₂In₂GeSe₆: space group Cc, 22 atoms in the primitive cell, 27.23 Å³ per atom, 5.50 g/cm³", "Neighbours: Ag1 and Ag2 have 4 Se at 2.71 to 2.86 Å [AgSe₄, with angles of 84 to 125°]. In1 and In2 have 4 Se at 2.61 to 2.64 Å [InSe₄, with angles of 90 to 117°]. Ge has 4 Se (2 at 2.33, 1 at 2.34 and 1 at 2.35 Å) [GeSe₄ tetrahedron, angles 106 to 116°]. Se1 and Se5 have 2 In at 2.62 Å and 2 Ag at 2.71 to 2.75 Å. Se2, Se3, Se4 and Se6 have 1 Ge at 2.33 to 2.35 Å, 1 In at 2.61 to 2.64 Å and 1 Ag at 2.71 to 2.86 Å. The shortest In–Ge distance is 3.76 Å, Ag–Ge 3.85 Å, In–In 3.93 Å and Ag–Ag 3.99 Å.", "Formation energy: −0.493 eV per atom, from fcc Ag (space group Fm-3m), tetragonal In (space group I4/mmm), Ge (space group Fd-3m) and trigonal Se (space group P3_121).", "Magnetism: no moments. No lower state with moments came from a search in r²SCAN, or from a start with high spins in PBE0.", "r²SCAN had relaxed the crystal to 26.87 Å³ per atom.", "Band gap (PBE0): 2.13 eV, direct, at Γ. On this structure r²SCAN's gap is 0.93 eV, and direct. PBE0 is meant for wide gaps. In our tests, those that it put under 5 eV were 0.5 eV too wide on average, though ZnO's and AgCl's were a little too narrow."]}, "run_times": {"this_calculation": ["The learned potential PET-MAD, first guess at the structure, which DFT may not use (22 atoms): 12 s on 4 vCPUs (Intel Xeon).", "r²SCAN single point, 2 runs (22 atoms): 18 s (15 k-points) and 99 s (18 k-points, spin-polarised) on 4 vCPUs.", "r²SCAN single point, 3 runs (22 atoms): from 33 s (64 k-points) to 43 s (120 k-points) on 16 vCPUs, summing to 1.9 min.", "r²SCAN relaxation (22 atoms, 32 k-points, 5 steps): 29 s on 16 vCPUs (AMD EPYC).", "PBE0 single point (22 atoms, 15 k-points): 1.9 min on 16 vCPUs (Intel Xeon).", "PBE0 single point, 2 runs (22 atoms): 95 s (30 k-points) and 99 s (15 k-points, spin-polarised) on 32 vCPUs (AMD EPYC).", "PBE0 single point (22 atoms, 15 k-points): 11 min on 16 vCPUs (Intel Xeon).", "PBE0 single point (22 atoms, 15 k-points, spin-polarised): 7.3 min on 32 vCPUs (Intel Xeon).", "PBEsol+U single point (22 atoms, 4 k-points, spin-polarised): 32 s on 4 vCPUs (Intel Xeon).", "PBE0 relaxation (22 atoms, 15 k-points, 6 steps): 2.5 min on 16 vCPUs (AMD EPYC).", "r²SCAN single point with band energies, 2 runs (22 atoms, 48 k-points): 45 s (bands at 86 k-points) and 47 s (bands at 5 k-points) on 16 vCPUs.", "Together these used 11 vCPU-hours."]}}